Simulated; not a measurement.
{"formula": "K2Er2PaS6", "space_group": "C2/m", "property": "band gap", "method": {"name": "HSE06, without phonons or spin–orbit coupling", "program": "our DFT code", "known_error": "We have no test on such magnets, and in our tests on four magnetic dioxides of actinides HSE06 missed the measured gap by 0.3 eV on average."}, "notes": ["The least direct gap is taken within one spin.", "Real 4f levels can lie within the gap, and absorb light below it.", "HSE06 with spin–orbit coupling isn't set up here for magnets.", "Spin–orbit coupling, which is left out, splits a partly filled f shell, and may change this gap markedly.", "Coordinates of k are in the reciprocal axes of the conventional cell.", "The remaining notes are on the crystal's structure and ground state.", "Few compounds of Pa have been made, so a missing competing phase is likelier than usual.", "Er is calculated as trivalent, with its 4f electrons held in the core, so their moment and levels are left out. Its PAW file is pslibrary's, regenerated with an added f projector that was set by agreement with VASP.", "A partly filled 5f shell has several states in r²SCAN, and a calculation can end in one that is up to 0.1 eV per atom above the lowest, with another gap and another ranking of the magnetic orders.", "r²SCAN puts the filled 5f levels of protactinium too high and the empty ones too low, so the real gap may be much wider than r²SCAN's.", "The ground state's values with spin–orbit coupling are our DFT code's without it, plus the changes that VASP finds in r²SCAN, since our DFT code can't add it with our PAW files that hold 4f electrons in the core.", "r²SCAN+rVV10 can choose the wrong magnetic order, or give one to a crystal that really has none."], "caution": "The crystal's structure or ground state is in some doubt; see the notes after the results.", "structure": {"cell": {"a": 6.892, "b": 11.955, "c": 7.734, "beta": 107.36}, "sites": [["K", "4g", 0, 0.1676, 0], ["Er", "4h", 0, 0.3339, 0.5], ["Pa", "2c", 0, 0, 0.5], ["S", "4i", 0.2674, 0, 0.301], ["S", "8j", 0.2328, 0.1683, 0.6985]], "relaxed_in": "r²SCAN+rVV10", "starting_structure": "a calculated one from the Alexandria database"}, "values": {"band_gap_eV": 1.97, "gap_type": "indirect, but nearly direct", "valence_top_at": "zone-boundary point k = (0, 1, 0)", "conduction_bottom_at": "zone-boundary point k = (0.5, 0.5, −0.5)", "least_direct_gap_eV": 1.98, "least_direct_gap_at": "zone-boundary point k = (0.5, 0.5, −0.5)", "band_gap_with_spin_orbit_eV": null}, "ground_state": {"method": "r²SCAN+rVV10", "program": "our DFT code", "energy_above_hull_meV_per_atom": 25, "band_gap_eV": 0.66, "band_gap_with_spin_orbit_eV": 0.58, "magnetic_order_without_4f_moments": "ferromagnetic", "kind_of_order_is_decided_in_this_method": false}, "notes_on_the_results": {"notes": ["Both edges belong to the majority spin.", "The remaining notes are on the crystal's structure and ground state.", "The ground state's moments on protactinium are the spins alone, without the orbital moments that spin–orbit coupling brings. The real moments on protactinium, and their order, may be quite different, or they may vanish.", "The magnetic order is undecided, since the lowest states are too close to rank with confidence."]}, "run_times": {"this_property": ["Our DFT code, HSE06 single point with band energies, 2 runs (11 atoms, 3×3×3 k-mesh, bands at 5 k-points, spin-polarised): 3.0 to 3.7 min each on 16 vCPUs (Intel Xeon).", "Our DFT code, PBEsol+U single point, 2 runs (11 atoms, 12 k-points, spin-polarised): 11 s to 2.0 min each on 4 vCPUs (Intel Xeon).", "Our DFT code, PBEsol+U search for the lowest filling of the orbitals (11 atoms, 12 k-points, spin-polarised, light settings): 20 s on 4 vCPUs (Intel Xeon).", "Together these used 1.9 vCPU-hours."]}}